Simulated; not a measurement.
{"formula": "La2CuInSe5", "space_group": "Pnma", "property": "refractive index and optical absorption", "method": {"name": "r²SCAN by independent particles, moved to HSE06's gap, without excitons, local fields, phonons or spin–orbit coupling", "program": "dft", "known_error": "In our tests on 54 crystals with direct gaps over 1.2 eV, it missed the refractive index measured below the gap by 3% on average, while Abbe numbers were about a quarter too high, and absorption near the edge was often only half the measured."}, "notes": ["r²SCAN misplaces the f levels of La, so the transitions from or to them are unreliable.", "The onsets share the error of HSE06's gap. In our tests on 80 compounds of Cu or Ag, HSE06 missed the measured gap by 0.35 eV on average, and was usually too narrow.", "The remaining notes are on the crystal's structure and ground state.", "r²SCAN puts Cu's and Ag's filled d levels too high, so such a compound's gap is typically 0.6 to 1.1 eV too narrow, and can close."], "caution": "Some of these results are doubtful; see the notes after them.", "structure": {"cell": {"a": 12.188, "b": 4.121, "c": 17.594}, "sites": [["La", "4c", 0.0204, 0.25, 0.178], ["La", "4c", 0.3629, 0.25, 0.0933], ["Cu", "4c", 0.4244, 0.25, 0.498], ["In", "4c", 0.3083, 0.25, 0.8616], ["Se", "4c", 0.0148, 0.25, 0.6944], ["Se", "4c", 0.1022, 0.25, 0.9249], ["Se", "4c", 0.1098, 0.25, 0.4625], ["Se", "4c", 0.2585, 0.25, 0.2723], ["Se", "4c", 0.319, 0.25, 0.6133]], "relaxed_in": "r²SCAN", "starting_structure": "a measured one from the Crystallography Open Database"}, "values": {"refractive_index_at_long_wavelengths": 3.0, "electronic_permittivity": 9.02, "refractive_index_at_589_nm": 3.41, "refractive_index_at_589_nm_by_polarisation": {"along a": 3.48, "along b": 3.4, "along c": 3.35}, "birefringence_at_long_wavelengths": 0.062, "birefringence_at_589_nm": 0.125, "abbe_number": null, "onset_of_direct_absorption_at_1_per_μm_eV": 1.55, "onset_above_band_gap_eV": 0.22, "onset_of_direct_absorption_at_10_per_μm_eV": 2.32, "direct_absorption_at_589_nm_per_μm": 5.2, "efficiency_of_an_ideal_solar_cell_0.5_μm_thick_by_direct_absorption_percent": 26.2}, "ground_state": {"method": "r²SCAN", "program": "dft", "energy_above_hull_meV_per_atom": 0, "magnetic_order": "none"}, "notes_on_the_results": {"notes": ["Every transition is moved up by 0.54 eV, which makes the least direct gap 1.33 eV, as in HSE06. That is also its band gap.", "The transition across r²SCAN's least direct gap, at Γ, is weak: its Kane energy 2|p|²/m is 0.05 eV, as a mean over polarisations (0.00 along a, 0.14 along b and 0.00 along c). The first transition at that point whose mean Kane energy is 1 eV or more lies 0.27 eV higher.", "Some polarisation reaches 1 per μm at 1.54 eV, and at 1.89 eV all of them do, a spread of 0.35 eV. By axis, it is first reached at 1.54 eV along a, 1.89 eV along b and 1.55 eV along c.", "Up to 8 eV, the mean ε₂, smoothed, has a peak of 11 at 5.5 eV.", "Light of 589 nm lies above the direct gap, so the index there is the real part of a complex one, which we haven't tested and which can change fast with the wavelength. The mean index rises by 0.1631 from 656 to 486 nm, for an Abbe number of 14.8, which doesn't count, since the crystal absorbs at or near those wavelengths.", "Sunlight (AM1.5G) offers 35.3 mA/cm² above the band gap of 1.33 eV, of which a film 500 nm thick on a mirror, with no reflection at its front, absorbs 27.7. With only the radiative loss of a perfect absorber with that gap, a film's efficiency would be 26.2%."]}, "run_times": {"this_property": ["HSE06 single point with band energies (36 atoms, 10 k-points, bands at 6 k-points): 1.7 min on 32 vCPUs (AMD EPYC).", "r²SCAN single point with independent-particle optics, 2 runs (36 atoms, 40 k-points): 83 s (1 k-point for the optics, 149 empty bands) and 58 min (257 empty bands) on 16 vCPUs (AMD EPYC).", "Together these used 17 vCPU-hours."]}}